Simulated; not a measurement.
{"formula": "Y2Si", "space_group": "C2/m", "property": "orbital make-up of the electronic states", "method": {"name": "r²SCAN, with Löwdin's projections of the states", "program": "our DFT code", "known_error": "In our tests on 61 crystals, our DFT code and VASP agreed within 0.05 eV on a centre and 1 point on a share nine times in ten, but another choice of orbitals often changes a share by 10 to 60% of itself, and typically moves a centre by 0.1 eV, or by 0.3 for an early metal's d and 0.7 for a metal's p."}, "notes": ["Our DFT code projects the states on free atoms' orbitals, made orthogonal by Löwdin's method, and our own script averages over energy, so counts and shares are approximate."], "caution": "The crystal's structure or ground state is in some doubt; see the notes after the results.", "structure": {"cell": {"a": 11.248, "b": 4.177, "c": 8.12, "beta": 125.82}, "sites": [["Y", "4i", 0.0803, 0, 0.3566], ["Y", "4i", 0.3256, 0, 0.9255], ["Si", "4i", 0.3746, 0, 0.3444]], "relaxed_in": "r²SCAN", "starting_structure": "a calculated one from the Alexandria database"}, "values": {"filled_shells": null, "shares_at_the_fermi_level_percent": null}, "ground_state": {"method": "r²SCAN", "program": "our DFT code", "energy_above_hull_meV_per_atom": 100, "magnetic_order": "antiferromagnetic"}, "notes_on_the_results": {"notes": ["A run for this analysis departs from the ground state's: a moment differs by 0.16 μB. So one of the two isn't converged, or they are in different states. For that reason its figures, which follow, don't count as the crystal's values. Filled states per atom, of the shells that this analysis covers, with their centre, and in brackets their mean energies around the 10% and the 90% mark: Y 4d, 2.1 electrons at −1.29 eV (−4.73 to −0.16); Si 3p, 3.1 electrons at −2.45 eV (−4.62 to −0.88). Energies are from the Fermi level, and states are counted down to −17 eV. A shell may have gaps between its marks, and a little weight in a distant band can pull either one far out. The d shell of Y is wide enough to take in part of its neighbours' states, so its count can be too high.", "A run for this analysis departs from the ground state's: a moment differs by 0.16 μB. So one of the two isn't converged, or they are in different states. For that reason its figures, which follow, don't count as the crystal's values. States at the Fermi level, per eV and per atom of each element: Y 4d 0.382 and Si 3p 0.085. So the states there are 80% Y 4d, 9% Si 3p and 11% in other orbitals. The d shell of Y is wide enough to take in part of its neighbours' states, so its share can be too high. All the states, of both spins, per eV and atom: 0.316 at the Fermi level. Below it they average 1.125 over 0.3 eV and 0.837 over 1.5 eV, and above it 0.874 and 0.761. Averaged over about 0.1 eV, the curve that gives those means has 0.978 at its own Fermi level, so the figures at the Fermi level depend much on how the states are smeared and sampled. Within 1.5 eV of the Fermi level, and averaged over about 0.1 eV, that density is highest (1.20) at −0.25 eV, and stays above half of that from −1.03 to +1.23 eV. It is lowest (0.55) at −1.25 eV.", "The remaining notes are on the crystal's structure and ground state.", "Only some starts reach its moments, and DFT often gives such a metal moments that the real one lacks, so this one's may not be real."]}, "run_times": {"this_property": ["Our DFT code, r²SCAN single point with density of states, 4 runs (6 atoms, 18×18×18 k-mesh for the density of states, spin-polarised): from 5.2 min (10×10×10 k-mesh) to 20 min (15×15×15 k-mesh) on 16 vCPUs (AMD EPYC), summing to 46 min."]}}